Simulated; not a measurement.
{"formula": "ZnInON", "space_group": "Pmc2_1", "property": "dielectric response", "method": {"name": "r²SCAN perturbation theory, at 0 K", "program": "dft", "known_error": "In our tests against measurements, in r²SCAN, electronic permittivities of main-group and closed-shell compounds were typically 4% too high (65 crystals), and static ones under 20 were 4% off (85, mostly measured at room temperature)."}, "notes": ["In our tests on crystals that have gaps under 1.5 eV and no Pb or Bi, the electronic permittivity was up to 40% off.", "The indices and the reflectance, at normal incidence, hold well below the gap and above the vibrations, and the polarisability is by Clausius and Mossotti's relation. A single permittivity is a mean over directions, and the single index and the reflectance follow from the mean electronic permittivity. The principal indices are listed lowest first, and the birefringence is their spread.", "Tensors have x along a and y in the plane of a and b, and a Born tensor is that of the atom at its site's listed position, with a row for each direction of the field.", "The listed frequencies are harmonic, at Γ and transverse, with each degenerate set given once. Stability away from Γ wasn't calculated.", "The static permittivity is for a cell that keeps its shape, so it leaves out any part from a piezoelectric strain.", "The remaining notes are on the crystal's structure and ground state.", "The gap of an oxide of Zn, Cd, In or tetravalent Sn in r²SCAN is often half the real one."], "caution": "Some of these results are doubtful; see the notes after them.", "values": {"static_permittivity": 13.2, "electronic_permittivity": 6.95, "ionic_permittivity": 6.23, "refractive_index": 2.64, "principal_refractive_indices": [2.569, 2.634, 2.702], "birefringence": 0.133, "reflectance_below_the_gap": 0.202, "electronic_polarisability_Å3_per_formula_unit": 8.77, "static_permittivity_tensor": [[14.0, 0, 0], [0, 12.5, 0], [0, 0, 13.1]], "electronic_permittivity_tensor": [[6.6, 0, 0], [0, 6.94, 0], [0, 0, 7.3]], "born_charges_e": [{"site": "Zn", "mean": 2.1, "tensor": [[1.9, 0, 0], [0, 2.12, 0.13], [0, -0.07, 2.28]]}, {"site": "In", "mean": 2.94, "tensor": [[3.03, 0, 0], [0, 2.91, 0.04], [0, -0.02, 2.87]]}, {"site": "O", "mean": -2.63, "tensor": [[-2.39, 0, 0], [0, -2.72, -0.21], [0, 0, -2.77]]}, {"site": "N", "mean": -2.41, "tensor": [[-2.54, 0, 0], [0, -2.31, 0.01], [0, 0.05, -2.38]]}], "infrared_active_frequencies_cm-1": [84, 119, 129, 163, 202, 221, 249, 271, 382, 386, 425, 449, 539, 545, 562, 596, 610], "permittivity_that_each_adds": [0.01, 0.05, 0.08, 0.03, 0.02, 0.07, 0.01, 2.02, 1.28, 1.34, 0.37, 0.4, 0.04, 0.16, 0.01, 0.0, 0.36], "other_optical_frequencies_cm-1": [72, 104, 272, 596], "highest_polar_longitudinal_frequency_cm-1": 667}, "structure": {"cell": {"a": 3.48, "b": 5.803, "c": 5.474}, "sites": [["Zn", "2a", 0, 0.1532, 0], ["In", "2b", 0.5, 0.3176, 0.4899], ["O", "2b", 0.5, 0.3267, 0.8824], ["N", "2a", 0, 0.1616, 0.3601]], "relaxed_in": "r²SCAN", "starting_structure": "a calculated one from the Open Quantum Materials Database"}, "ground_state": {"method": "r²SCAN", "program": "dft", "energy_above_hull_meV_per_atom": 58, "magnetic_order": "none"}, "notes_on_the_results": {"notes": ["The k-mesh may be coarse for the vibrations. It wasn't refined further, since a small error in their forces would change the static permittivity by under 4%.", "The least direct gap is only 0.49 eV in r²SCAN, whose gaps are usually too narrow, so the electronic permittivity and the figures that grow with it may be too large. In our tests r²SCAN's ε∞ was 7% above measurement in GaAs, but 29% in Cu₂O, whose band edge has d states.", "Of the 6.23 that the ions add to the mean permittivity, 2.02 comes from the vibration at 271 cm⁻¹ (kinetic energy 90% O), 1.34 from that at 386 cm⁻¹ (72% O and 16% N) and 1.28 from that at 382 cm⁻¹ (82% O). The polar vibrations' mean frequency, weighted by what each adds and taken over inverse squares, is 325 cm⁻¹. That leaves out those under 129 cm⁻¹, which together add only 0.05.", "The lowest optical vibration's kinetic energy is 91% In, and the highest one's 91% N."]}, "run_times": {"this_property": ["r²SCAN DFPT Γ-point phonons, permittivity and Born charges with their ground state (8 atoms, 350 k-points, further k-points of its own for the field's response): 97 s on 16 vCPUs (Intel Xeon)."]}}